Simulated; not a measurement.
{"formula": "Au4In", "space_group": "P2_1/c", "property": "plasma frequency and Fermi velocity", "method": {"name": "r²SCAN", "program": "The DFT code and BoltzTraP2 26.3.1", "known_error": "In our tests on 28 metals, its plasma frequencies missed the measured ones by 13% in the median and were mostly too high, most of all in the magnets Fe and FeSn, at 1.7 and 2.6 times the measured."}, "notes": ["BoltzTraP2 interpolated the bands from 2120 irreducible k-points. The sums over the Fermi surface are at 300 K, without spin–orbit coupling. The plasma frequency is Drude's, unscreened. All electrons are taken to have one mean free path λ, which isn't calculated. Correlations that make electrons heavier are left out."], "caution": "The crystal's structure or ground state is in some doubt; see the notes after the results.", "structure": {"cell": {"a": 4.086, "b": 5.663, "c": 9.596, "beta": 114.15}, "sites": [["Au", "4e", 0.1542, 0.0658, 0.4003], ["Au", "4e", 0.4858, 0.2151, 0.7324], ["In", "2a", 0, 0, 0]], "relaxed_in": "r²SCAN", "starting_structure": "a calculated one from the Alexandria database"}, "values": {"plasma_frequency_eV": 5.81, "rms_fermi_velocity_1e5_m_per_s": 10.0, "resistivity_times_mean_free_path_1e-16_ohm_m2": 15.7, "lowest_plasma_frequency_eV": 5.07, "highest_plasma_frequency_eV": 6.53, "resistivity_times_mean_free_path_along_best_axis_1e-16_ohm_m2": 13.6, "resistivity_times_mean_free_path_along_worst_axis_1e-16_ohm_m2": 19.4}, "ground_state": {"method": "r²SCAN", "program": "dft", "energy_above_hull_meV_per_atom": 51, "magnetic_order": "none"}, "notes_on_the_results": {"notes": ["The plasma frequency is 6.53 eV at 14° from the normal to the ab plane, 5.74 along b and 5.07 at 14° from a, with a root mean square of 5.81. On their own k-mesh, these sums have 0.26 states per eV and atom at the Fermi level.", "The resistivity times λ is 13.6 × 10⁻¹⁶ Ω m² at 18° from the normal to the ab plane, 15.1 along b and 19.4 at 18° from a, with a harmonic mean of 15.7.", "The remaining notes are on the crystal's structure and ground state.", "Another structure of this formula, one from Alexandria in space group P-1, lies 48 meV per atom below the crystal."]}, "run_times": {"this_property": ["r²SCAN single point with band energies, 9 runs (10 atoms, 210 k-points): from 18 s (bands at 320 k-points) to 40 s (bands at 707 k-points) on 16 vCPUs (Intel Xeon), summing to 4.0 min.", "BoltzTraP2, band interpolation and Boltzmann transport, 4 runs (10 atoms): from 8 s (5 bands, 111 irreducible k-points) to 30 s (6 bands, 2,120 irreducible k-points) on 4 vCPUs (AMD EPYC), summing to 60 s.", "Together these used 68 vCPU-minutes."]}}